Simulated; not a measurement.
{"formula": "V2O5", "space_group": "C2/m", "property": "relaxed structure and formation energy", "method": {"name": "r²SCAN", "program": "dft", "known_error": "On oxides and halides in our tests, it missed measured formation enthalpies by 0.07 eV per atom and volumes by 1% on average. Its competing phases and elements may have used any of our builds. Put on one zero, their energies agreed within 0.13 meV per atom in nine of ten, but about one magnetic run in fifty ended in another state."}, "notes": ["A learned potential took the relaxation's first steps, and DFT finished it. No distortion of lower symmetry was looked for, except any that an order of spins or orbitals brings, so the crystal may be unstable against one.", "The hull is built from a list of measured and predicted phases of these elements, in the same method. Most of those were relaxed by a learned potential and then loosely by DFT, which in a few left the potential's cell as it was.", "In our tests the cohesive energies of 22 transition metals missed by 0.4 eV per atom on average, and a compound carries its elements' errors in proportion.", "A label such as V1 counts that element's sites, in the structure's order.", "The formation energy is relative to bcc V and O₂ molecules.", "The gap in r²SCAN is typically 20 to 30% too narrow, by our tests."], "structure": {"cell": {"a": 15.451, "b": 3.565, "c": 10.154, "beta": 110.54}, "sites": [["V", "4i", 0.1171, 0, 0.1145], ["V", "4i", 0.2907, 0, 0.414], ["V", "4i", 0.3398, 0, 0.1114], ["O", "2a", 0, 0, 0], ["O", "4i", 0.1123, 0, 0.2672], ["O", "4i", 0.1825, 0, 0.9438], ["O", "4i", 0.2439, 0, 0.5744], ["O", "4i", 0.2672, 0, 0.2235], ["O", "4i", 0.3637, 0, 0.9258], ["O", "4i", 0.3978, 0, 0.4792], ["O", "4i", 0.4404, 0, 0.2202]], "relaxed_in": "r²SCAN", "before_relaxation": {"source": "a calculated one from the Materials Project", "space_group": "C2/m", "cell": {"a": 15.356, "b": 3.579, "c": 10.16, "beta": 110.79}, "sites": [["V", "4i", 0.1184, 0, 0.1158], ["V", "4i", 0.291, 0, 0.4145], ["V", "4i", 0.3407, 0, 0.1107], ["O", "2a", 0, 0, 0], ["O", "4i", 0.114, 0, 0.271], ["O", "4i", 0.1822, 0, 0.9445], ["O", "4i", 0.2434, 0, 0.5741], ["O", "4i", 0.268, 0, 0.2232], ["O", "4i", 0.3632, 0, 0.925], ["O", "4i", 0.4006, 0, 0.4809], ["O", "4i", 0.4438, 0, 0.2209]]}}, "values": {"formation_energy_eV_per_atom": -2.443, "energy_above_hull_meV_per_atom": 35, "cohesive_energy_eV_per_atom": 5.81, "band_gap_eV": 1.78, "gap_is_direct": false, "least_direct_gap_eV": 2.11, "density_g_per_cm3": 3.46, "volume_Å3_per_atom": 12.47, "magnetic_order": "none", "dimensions_of_bonding": 3, "is_polar": false, "nearest_neighbours_Å": {"V–O": 1.55}, "neighbours": {"V1": "6 O (1 at 1.58, 3 at 1.77 to 1.88 and 2 at 2.19 to 2.29 Å) [VO₆ octahedron, uneven bonds, angles 72 to 106°]", "V2": "5 O (1 at 1.55 and 4 at 1.84 to 2.00 Å) [distorted VO₅ square pyramid; 1 more O at 2.63 Å]", "V3": "6 O (1 at 1.56, 4 at 1.86 to 2.04 and 1 at 2.43 Å) [VO₆ octahedron, uneven bonds, angles 76 to 104°]", "O1": "2 V at 1.77 Å (180° apart)", "O2, O7 and O8": "1 V at 1.55 to 1.58 Å", "O3": "4 V (2 at 1.86, 1 at 2.29 and 1 at 2.43 Å, the nearest two 146° apart)", "O4 and O6": "3 V at 1.88 to 2.04 Å", "O5": "3 V (1 at 1.84, 1 at 1.86 and 1 at 2.19 Å, the nearest two 135° apart)"}, "shortest_distances_of_other_pairs_Å": {"V–V": 3.06}, "lowest_mixture_of_other_formulas": [{"formula": "V5O12", "space_group": "P2_1/c", "share_of_atoms": 0.971, "formation_energy_eV_per_atom": -2.481, "structure_is_from": "the Materials Project"}, {"formula": "O2", "space_group": "C2/m", "share_of_atoms": 0.029, "formation_energy_eV_per_atom": -0.028, "structure_is_from": "the Materials Project"}], "energy_above_that_mixture_meV_per_atom": -32}, "measured": ["Measured on V2O5 (Pmmn): band gap 2.3 eV.", "Measured on V2O5 (Pmmn): band gap 2.23 eV.", "Measured on V2O5 (orthorhombic, Pmmn): cohesive energy 3802 kJ/mol (atomization energy at 0 K).", "Measured on V2O5 (Pmmn): cohesive energy 5.6292 eV per atom (0 K).", "Measured on V2O5 (orthorhombic, Pmmn): density 3.36 g/cm³.", "Measured on V2O5 (Pmmn): density 3.35 g/cm³ (298 K).", "Measured on V2O5 (Pmmn): formation enthalpy -373 kcal/mol (298 K).", "Measured on V2O5 (Pmmn): formation enthalpy -1559 kJ/mol (298 K).", "Measured on V2O5 (orthorhombic layered (Pmmn)): optical gap 2.3 eV (single crystal, 300 K, transmission EELS).", "Measured on V2O5 (Pmmn): smallest direct gap 2.3 eV (powder, diffuse reflectance).", "Measured on V2O5 (Pmmn): volume 12.91 Å³/atom (diffraction).", "Measured on V2O5 (Pmmn): volume 12.65 Å³/atom (diffraction)."], "notes_on_the_results": {"notes": ["Through its 6 O, V1 shares edges with 3 V, and corners with 4 V (V–O–V 108 to 180°). Through its 5 O, V2 shares edges with 2 V, and corners with 4 V (V–O–V 108 to 144°). Through its 6 O, V3 shares edges with 5 V, and corners with 3 V (V–O–V 135 to 146°).", "The crystal lies 35 meV per atom above another structure of this formula, one from our own calculations in space group P4/n. That structure has a formation energy of −2.478 eV per atom and 12.6 Å³ per atom, and is listed with 14 atoms in its primitive cell. On its own mesh of k-points, that structure's gap is 1.5 eV in r²SCAN.", "Another structure of this formula, a measured one (COD 2020756) in space group Pmmn, lies 23 meV per atom below the crystal.", "No moments survive from a start with parallel spins.", "The band gap is indirect, from a point near k = (0.07, 0.44, −0.45) to the zone-boundary point k = (1, 0, 0). The least direct gap lies at the zone-boundary point k = (1, 0, −0.5). Here k is in the reciprocal axes of the conventional cell."]}, "run_times": {"relaxation_and_ground_state": ["The learned potential PET-OMat, first guess at the structure, which DFT may not use (21 atoms): 12 s on 4 vCPUs (AMD EPYC).", "r²SCAN single point, 2 runs (21 atoms): 9 s (180 k-points) and 11 s (60 k-points, spin-polarised) on 16 vCPUs (AMD EPYC).", "r²SCAN relaxation (21 atoms, 60 k-points, 7 steps): 12 s on 16 vCPUs (AMD EPYC).", "r²SCAN single point with band energies, 2 runs (21 atoms, 60 k-points): 10 s (bands at 54 k-points) and 11 s (bands at 99 k-points) on 16 vCPUs (AMD EPYC).", "r²SCAN single point with band energies (21 atoms, 60 k-points, bands at 15 k-points): 20 s on 4 vCPUs (AMD EPYC).", "Together these used 16 vCPU-minutes."]}}